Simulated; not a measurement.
{"formula": "CaGe(PO4)2", "space_group": "C2/c", "property": "Seebeck coefficient against doping and temperature", "of": {"carriers": "holes"}, "method": {"name": "Boltzmann equation at a constant relaxation time, on r²SCAN's bands with spin–orbit coupling", "program": "The DFT code and BoltzTraP2 26.3.1"}, "notes": ["BoltzTraP2 interpolated the bands from 182 k-points that symmetry leaves distinct, and misses further points near the edges by about 2 meV.", "Each mass is that of one parabolic band with as many holes and the same conductivity or Seebeck coefficient.", "The values without an axis are for grains of all orientations side by side. In so low a symmetry the axes are the conductivity's principal ones, which are found anew at each doping and temperature.", "While one sign of carrier conducts, the coefficient depends on how the relaxation time changes with energy, and not on its length. The second set of values has scattering in proportion to the density of states, which in doped crystals missed measurements by more, nearly always falling short, and sometimes had the wrong sign.", "Doping only moves the Fermi level in the static crystal's bands, which is crude at 10²¹ per cm³. Phonon drag and polarons are left out, and whether the crystal can be so doped or so heated isn't calculated.", "The remaining notes are on the crystal's structure and ground state.", "The gap in r²SCAN is typically 20 to 30% too narrow, by our tests."], "caution": "Some of these results are doubtful; see the notes after them.", "structure": {"cell": {"a": 15.698, "b": 5.082, "c": 7.781, "beta": 116.88}, "sites": [["Ca", "4e", 0, 0.6701, 0.25], ["Ge", "4c", 0.25, 0.25, 0], ["P", "8f", 0.1423, 0.2364, 0.256], ["O", "8f", 0.0444, 0.2777, 0.0925], ["O", "8f", 0.1432, 0.0296, 0.8577], ["O", "8f", 0.1611, 0.4659, 0.4027], ["O", "8f", 0.2258, 0.2289, 0.2067]], "relaxed_in": "r²SCAN", "starting_structure": "a measured one from the Crystallography Open Database"}, "values": {"net_doping_per_cm3": [1e+18, 1e+19, 1e+20, 1e+21], "seebeck_coefficient_microvolt_per_K": {"300 K": [613, 416, 226, 92], "600 K": [722, 524, 329, 154], "900 K": [776, 578, 381, 192]}, "seebeck_coefficient_with_scattering_by_density_of_states_microvolt_per_K": {"300 K": [548, 351, 164, 24], "600 K": [643, 445, 250, 82], "900 K": [703, 504, 308, 124]}, "seebeck_coefficient_by_axis_microvolt_per_K": {"best conducting": {"300 K": [613, 416, 226, 89], "600 K": [717, 519, 323, 146], "900 K": [767, 569, 371, 181]}, "second": {"300 K": [618, 421, 232, 104], "600 K": [736, 538, 343, 168], "900 K": [789, 591, 393, 203]}, "third": {"300 K": [592, 395, 201, 34], "600 K": [679, 481, 286, 119], "900 K": [760, 562, 366, 195]}}, "conductivity_over_relaxation_time_1e18_per_ohm_m_s": {"300 K": [0.013, 0.13, 1.3, 11], "600 K": [0.011, 0.11, 1.1, 9.4], "900 K": [0.0088, 0.087, 0.86, 7.8]}, "conductivity_over_relaxation_time_by_axis_1e18_per_ohm_m_s": {"best conducting": {"300 K": [0.021, 0.21, 2.0, 17], "600 K": [0.017, 0.17, 1.6, 14], "900 K": [0.013, 0.13, 1.3, 11]}, "second": {"300 K": [0.015, 0.15, 1.5, 14], "600 K": [0.014, 0.14, 1.4, 13], "900 K": [0.012, 0.12, 1.2, 11]}, "third": {"300 K": [0.0037, 0.037, 0.35, 1.9], "600 K": [0.0023, 0.023, 0.22, 1.5], "900 K": [0.0016, 0.016, 0.16, 1.3]}}, "fermi_level_below_the_valence_band_top_eV": {"300 K": [-0.12, -0.06, 0.01, 0.12], "600 K": [-0.3, -0.18, -0.06, 0.09], "900 K": [-0.52, -0.34, -0.16, 0.04]}, "conductivity_mass_in_electron_masses": {"300 K": [2.1, 2.1, 2.2, 2.6], "600 K": [2.6, 2.6, 2.6, 3.0], "900 K": [3.2, 3.2, 3.3, 3.6]}, "seebeck_mass_in_electron_masses": {"300 K": [2.5, 2.5, 2.6, 3.3], "600 K": [2.9, 2.9, 3.0, 3.2], "900 K": [3.0, 3.0, 3.0, 3.0]}, "highest_power_factor_over_relaxation_time_1e10_W_per_m_K2_s": {"300 K": 9.2, "600 K": 22, "900 K": 29}, "doping_at_that_power_factor_per_cm3": {"300 K": 1e+21, "600 K": 1e+21, "900 K": 1e+21}, "seebeck_coefficient_at_that_power_factor_microvolt_per_K": {"300 K": 92, "600 K": 154, "900 K": 192}, "with_a_coefficient_of_at_least_100_microvolt_per_K": {"highest_power_factor_over_relaxation_time_1e10_W_per_m_K2_s": {"300 K": 9.1}, "doping_at_that_power_factor_per_cm3": {"300 K": 8e+20}, "seebeck_coefficient_at_that_power_factor_microvolt_per_K": {"300 K": 101}}, "gap_of_these_bands_eV": 5.24}, "ground_state": {"method": "r²SCAN", "program": "dft", "energy_above_hull_meV_per_atom": 0, "magnetic_order": "none"}, "notes_on_the_results": {"notes": ["The bands have a gap of 5.24 eV, against a gap of 5.23 eV without spin–orbit coupling.", "Within 0.3 eV of their top, the valence bands have maxima at the zone-boundary point k = (1, 0, 0) (one valley), at the zone-boundary point k = (0, 0, 0.5) (one valley, 0.11 eV lower) and at a point near k = (0.05, 0, 0.08) (2 valleys, 0.27 eV lower). Here k is in the reciprocal axes of the conventional cell. Valleys with a barrier of under 15 meV between them count as one.", "The highest power factor is sought among the dopings of 10¹⁷ to 10²¹ per cm³ that give the coefficient the carriers' own sign, and leave the Fermi level within 0.5 eV of the gap. At 300, 600 and 900 K it is still rising at one of those limits. At 300 K its coefficient is under 100 μV/K in size, so the carriers' own conduction of heat would leave a poor thermoelectric."], "on_the_method": {"known_error": "In our only tests with gaps over 1 eV in r²SCAN, on three oxides and TiCoSb, whose gaps reach 2.2 eV, it fell short of all 14 measured coefficients, typically by a third."}}, "run_times": {"this_property": ["r²SCAN+SOC single point with band energies, 3 runs (24 atoms, 36 k-points): from 28 s (bands at 47 k-points) to 93 s (bands at 135 k-points) on 16 vCPUs (AMD EPYC), summing to 2.5 min.", "BoltzTraP2, band interpolation and Boltzmann transport (24 atoms, 14 bands, 182 irreducible k-points): 7 s on 4 vCPUs (AMD EPYC).", "BoltzTraP2, band interpolation and search for valleys (24 atoms, 14 bands, 182 irreducible k-points): 4 s on 4 vCPUs (AMD EPYC).", "Together these used 41 vCPU-minutes."]}}